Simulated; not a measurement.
{"formula": "InGaAsP", "space_group": "R3m", "property": "dielectric response", "method": {"name": "r²SCAN perturbation theory for the field, and r²SCAN+rVV10 finite displacements for the vibrations, at 0 K", "program": "dft", "known_error": "In our tests against measurements, in r²SCAN, electronic permittivities of main-group and closed-shell compounds were typically 4% too high (65 crystals), and static ones under 20 were 4% off (85, mostly measured at room temperature)."}, "notes": ["In our tests on crystals that have gaps under 1.5 eV and no Pb or Bi, the electronic permittivity was up to 40% off.", "The indices and the reflectance, at normal incidence, hold well below the gap and above the vibrations, and the polarisability is by Clausius and Mossotti's relation. A single permittivity is a mean over directions, and the single index and the reflectance follow from the mean electronic permittivity. The principal indices are listed lowest first, and the birefringence is their spread.", "Tensors have x along a and y in the plane of a and b, and a Born tensor is that of the atom at its site's listed position, with a row for each direction of the field.", "The listed frequencies are harmonic, at Γ and transverse, with each degenerate set given once. Stability away from Γ wasn't calculated.", "The static permittivity is for a cell that keeps its shape, so it leaves out any part from a piezoelectric strain."], "caution": "Some of these results are doubtful; see the notes after them.", "structure": {"cell": {"a": 4.065, "c": 20.116}, "sites": [["In", "3a", 0, 0, 0], ["Ga", "3a", 0, 0, 0.4948], ["As", "3a", 0, 0, 0.6158], ["P", "3a", 0, 0, 0.1266]], "relaxed_in": "r²SCAN+rVV10", "starting_structure": "a calculated one from the Alexandria database"}, "values": {"static_permittivity": 14.0, "electronic_permittivity": 11.2, "ionic_permittivity": 2.72, "refractive_index": 3.35, "principal_refractive_indices": [3.332, 3.363, 3.363], "birefringence": 0.032, "reflectance_below_the_gap": 0.292, "electronic_polarisability_Å3_per_formula_unit": 17.7, "static_permittivity_tensor": [[14.2, 0, 0], [0, 14.2, 0], [0, 0, 13.4]], "electronic_permittivity_tensor": [[11.3, 0, 0], [0, 11.3, 0], [0, 0, 11.1]], "born_charges_e": [{"site": "In", "mean": 2.41, "tensor": [[2.43, 0, 0], [0, 2.43, 0], [0, 0, 2.38]]}, {"site": "Ga", "mean": 2.39, "tensor": [[2.39, 0, 0], [0, 2.39, 0], [0, 0, 2.37]]}, {"site": "As", "mean": -2.32, "tensor": [[-2.18, 0, 0], [0, -2.18, 0], [0, 0, -2.62]]}, {"site": "P", "mean": -2.48, "tensor": [[-2.65, 0, 0], [0, -2.65, 0], [0, 0, -2.13]]}], "infrared_active_frequencies_cm-1": [57, 190, 237, 253, 302, 325], "permittivity_that_each_adds": [0.09, 0.05, 0.7, 0.38, 1.15, 0.35], "other_optical_frequencies_cm-1": [], "highest_polar_longitudinal_frequency_cm-1": 342}, "ground_state": {"method": "r²SCAN+rVV10", "program": "dft", "energy_above_hull_meV_per_atom": 88, "magnetic_order": "none"}, "notes_on_the_results": {"notes": ["The least direct gap is only 0.35 eV in r²SCAN+rVV10, whose gaps are usually too narrow, so the electronic permittivity and the figures that grow with it may be too large. In our tests r²SCAN's ε∞ was 7% above measurement in GaAs, but 29% in Cu₂O, whose band edge has d states.", "Of the 2.72 that the ions add to the mean permittivity, 1.15 comes from the vibration at 302 cm⁻¹ (kinetic energy 71% P and 29% Ga), 0.70 from that at 237 cm⁻¹ (63% As and 37% In) and 0.38 from that at 253 cm⁻¹ (58% As and 40% Ga). The polar vibrations' mean frequency, weighted by what each adds and taken over inverse squares, is 271 cm⁻¹. That leaves out those under 190 cm⁻¹, which together add only 0.09.", "The lowest optical vibration's kinetic energy is 47% Ga, 23% In, 18% P and 11% As, and the highest one's 88% P.", "The remaining notes are on the crystal's structure and ground state.", "In r²SCAN+rVV10, a gap as narrow as this crystal's is often half the real one, or less."]}, "run_times": {"this_property": ["r²SCAN+rVV10 finite-difference Γ-point phonons with their ground state (4 atoms, 500 k-points): 19 s on 16 vCPUs (AMD EPYC).", "r²SCAN DFPT permittivity and Born charges with their ground state (4 atoms, 500 k-points, further k-points of its own for the field's response): 92 s on 16 vCPUs (Intel Xeon).", "Together these used 30 vCPU-minutes."]}}